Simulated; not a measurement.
{"formula": "Gd4Al4O11", "space_group": "Pm", "property": "surface energy and band edges", "of": {"face": "(0 0 1)", "terminations": ["half a plane of O, with Gd at 0.94 Å, O at 1.06 Å, 2 Al at 1.15 Å, O at 1.23 Å, Gd at 1.35 Å, 2 O at 2.29 Å, 2 O at 2.66 Å, Gd at 3.61 Å and Al2O at 3.77 Å beneath it as cut", "half a plane of O, with 2 O at 0.36 Å, Gd at 1.30 Å and Al2O at 1.53 Å beneath it as cut"]}, "method": {"name": "r²SCAN on a slab", "program": "dft"}, "notes": ["The cut leaves half of one plane on each side, and a face that ends in a whole plane can have very different values.", "The slab's two sides differ, so its energy and stress are their means, and any pair of numbers is in the order of the terminations.", "The slab is bare and stoichiometric. A learned potential (PET-OMat, with Tb for Gd) chose its cut.", "The remaining notes are on the crystal's structure and ground state.", "The gap in r²SCAN is typically 20 to 30% too narrow, by our tests.", "r²SCAN can choose the wrong magnetic order, or give one to a crystal that really has none."], "caution": "Some of these results are doubtful; see the notes after them.", "values": {"mean_surface_energy_J_per_m2": null, "ionisation_energy_eV": null, "electron_affinity_eV": null}, "structure": {"cell": {"a": 5.243, "b": 7.415, "c": 5.298, "beta": 90.17}, "sites": [["Gd", "1a", 0, 0, 0], ["Gd", "1a", 0.4848, 0, 0.5013], ["Gd", "1b", 0.4994, 0.5, 0.5746], ["Gd", "1b", 0.9855, 0.5, 0.0781], ["Al", "2c", 0.4931, 0.2511, 0.0383], ["Al", "2c", 0.9919, 0.2515, 0.5392], ["O", "1a", 0.5633, 0, 0.0547], ["O", "1a", 0.9211, 0, 0.5516], ["O", "1b", 0.422, 0.5, 0.0233], ["O", "2c", 0.2094, 0.2144, 0.2553], ["O", "2c", 0.2766, 0.2126, 0.7536], ["O", "2c", 0.7098, 0.2891, 0.3228], ["O", "2c", 0.7767, 0.2862, 0.823]], "relaxed_in": "r²SCAN", "starting_structure": "a calculated one from the Open Quantum Materials Database", "slab": {"atoms": 114, "thickness_A": 15.9, "surface_cell": {"a": 7.42, "b": 10.49, "gamma": 90.0}}}, "ground_state": {"method": "r²SCAN", "program": "dft", "energy_above_hull_meV_per_atom": 75, "magnetic_order": "ferrimagnetic"}, "notes_on_the_results": {"notes": ["As cut, the slab has an electric field inside, from a polar cut or from charge that passes between its sides, and it wasn't relaxed. Another termination of this face needn't have one. Such a field tilts a slab's levels, and makes its energy depend on its thickness. So its figures are unreliable, and none is given as a value.", "The cut breaks 20.6 Gd–O (2.36 to 2.95 Å) and 10.3 Al–O (1.90 to 1.91 Å) bonds per nm², besides 2.6 Gd–O (3.11 Å) contacts, for the two new faces together.", "The remaining notes are on the crystal's structure and ground state.", "Its opposed Gd moments are equal, as in an antiferromagnet, and it counts as ferrimagnetic only because no symmetry relates their sites."], "on_the_method": {"known_error": "None applies, since it gives no value."}}, "run_times": {"this_property": ["The learned potential PET-OMat, first guess at the structure, which DFT may not use (19 atoms): 12 s on 4 vCPUs (AMD EPYC).", "The learned potential PET-OMat, screening and relaxations of candidate slabs, 4 runs (at most 96 atoms): from 93 s (1 face) to 4.5 min (13 faces) on 16 vCPUs, summing to 10 min.", "r²SCAN single point, 18 runs (spin-polarised): from 19 s (38 atoms, 30 k-points) to 15 min (114 atoms, 48 k-points, cell with vacuum) on 16 vCPUs (AMD EPYC), summing to 42 min.", "r²SCAN single point, 2 runs (19 atoms, 60 k-points, spin-polarised): 31 to 34 s each on 4 vCPUs (AMD EPYC).", "r²SCAN relaxation in a fixed cell, 6 runs (spin-polarised, cell with vacuum): from 61 s (38 atoms, 12 k-points, 7 steps) to 5.0 min (114 atoms, 15 k-points, 5 steps) on 16 vCPUs (AMD EPYC), summing to 14 min.", "r²SCAN single point with band energies, 3 runs (bands at 22 k-points, spin-polarised, cell with vacuum): from 2.5 min (57 atoms, 24 k-points) to 9.6 min (114 atoms, 18 k-points) on 16 vCPUs (AMD EPYC), summing to 15 min.", "r²SCAN single point with band energies (19 atoms, 32 k-points, bands at 1 k-point, spin-polarised): 22 s on 4 vCPUs (AMD EPYC).", "HSE06 single point with band energies (19 atoms, 32 k-points, bands at 2 k-points, spin-polarised): 91 s on 16 vCPUs (Intel Xeon).", "HSE06 single point, 3 runs (spin-polarised, cell with vacuum): from 3.4 min (38 atoms, 12 k-points) to 12 min (76 atoms, 8 k-points) on 16 vCPUs (AMD EPYC), summing to 20 min.", "Together these used 27 vCPU-hours.", "These runs were for 4 cuts of its faces together."]}}